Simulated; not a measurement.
{"formula": "Ta5Ga2Sn", "space_group": "Fmmm", "property": "plasma frequency and Fermi velocity", "method": {"name": "r²SCAN", "program": "The DFT code and BoltzTraP2 26.3.1", "known_error": "In our tests on 28 metals, its plasma frequencies missed the measured ones by 13% in the median and were mostly too high, most of all in the magnets Fe and FeSn, at 1.7 and 2.6 times the measured."}, "notes": ["BoltzTraP2 interpolated the bands from 938 irreducible k-points. The sums over the Fermi surface are at 300 K, without spin–orbit coupling. The plasma frequency is Drude's, unscreened. All electrons are taken to have one mean free path λ, which isn't calculated. Correlations that make electrons heavier are left out.", "The remaining notes are on the crystal's structure and ground state.", "r²SCAN puts grey tin, the reference for Sn, about 0.1 eV per atom too far below white tin, the metal (against the real difference in Mehl et al., arXiv:2010.07168). So a metal's formation energy can be about 0.1 eV too high for each Sn atom, as our fit to measured intermetallics also finds, with a wide scatter. That changes its energy above the hull only where elemental Sn is a competing phase."], "values": {"plasma_frequency_eV": 2.95, "rms_fermi_velocity_1e5_m_per_s": 3.09, "resistivity_times_mean_free_path_1e-16_ohm_m2": 18.9, "lowest_plasma_frequency_eV": 2.48, "highest_plasma_frequency_eV": 3.56, "resistivity_times_mean_free_path_along_best_axis_1e-16_ohm_m2": 14.8, "resistivity_times_mean_free_path_along_worst_axis_1e-16_ohm_m2": 23.6}, "structure": {"cell": {"a": 5.15, "b": 14.565, "c": 14.807}, "sites": [["Ta", "8g", 0.2456, 0, 0], ["Ta", "16m", 0, 0.1057, 0.17], ["Ta", "16m", 0, 0.1822, 0.399], ["Ga", "8f", 0.25, 0.25, 0.25], ["Ga", "8h", 0, 0.165, 0], ["Sn", "8i", 0, 0, 0.3302]], "relaxed_in": "r²SCAN", "starting_structure": "a calculated one from the Materials Project"}, "ground_state": {"method": "r²SCAN", "program": "dft", "energy_above_hull_meV_per_atom": 16, "magnetic_order": "none"}, "notes_on_the_results": {"notes": ["The plasma frequency is 3.56 eV along a, 2.69 along b and 2.48 along c, with a root mean square of 2.95. On their own k-mesh, these sums have 0.60 states per eV and atom at the Fermi level.", "The resistivity times λ is 14.8 × 10⁻¹⁶ Ω m² along a, 20.3 along b and 23.6 along c, with a harmonic mean of 18.9."]}, "run_times": {"this_property": ["r²SCAN single point with band energies, 7 runs (16 atoms, 160 k-points): from 12 s (bands at 168 k-points) to 1.8 min (bands at 938 k-points) on 16 vCPUs, summing to 4.7 min.", "BoltzTraP2, band interpolation and Boltzmann transport, 4 runs (16 atoms, 7 bands): from 2 s (69 irreducible k-points) to 7 s (938 irreducible k-points) on 4 vCPUs (AMD EPYC), summing to 17 s.", "Together these used 76 vCPU-minutes."]}}